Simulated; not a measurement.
{"formula": "Cs3Dy2TmSe6", "space_group": "C2/m", "property": "effective masses", "method": {"name": "r²SCAN+rVV10 without spin–orbit coupling or phonons, as the bare bands' conductivity masses, averaged over each edge's carriers at 300 K", "program": "Our DFT code and BoltzTraP2 26.3.1", "known_error": "We have no test with 4f electrons in the core, and in our tests against HSE06 with spin–orbit coupling, r²SCAN's mean masses were 8% off for the electrons of 12 semiconductors and 13% off for the holes of nine, which were mostly too light."}, "notes": ["A carrier's mass is the harmonic mean over directions.", "The distance to the next band is the least at one k-point, among the states within 0.1 eV of the edge.", "Real 4f levels, which are left out, can lie within the gap, and then take the place of a band edge.", "Coordinates of k are in the reciprocal axes of the conventional cell.", "The remaining notes are on the crystal's structure and ground state.", "Dy and Tm are calculated as trivalent, with their 4f electrons held in the core, so those moments and levels are left out. Their PAW files are pslibrary's, regenerated with an added f projector that was set by agreement with VASP.", "Tm's empty 4f level may really lie below the conduction band, and narrow the gap.", "The gap in r²SCAN+rVV10 is usually too narrow, unless a real 4f level lies inside it."], "caution": "Some of these results are doubtful; see the notes after them.", "structure": {"cell": {"a": 7.246, "b": 12.552, "c": 8.651, "beta": 106.21}, "sites": [["Cs", "2a", 0, 0, 0], ["Cs", "4g", 0, 0.3324, 0], ["Dy", "4h", 0, 0.1666, 0.5], ["Tm", "2d", 0, 0.5, 0.5], ["Se", "4i", 0.2319, 0, 0.6861], ["Se", "8j", 0.2269, 0.3349, 0.6856]], "relaxed_in": "r²SCAN+rVV10", "starting_structure": "a calculated one from the Alexandria database"}, "values": {"electron_mass_mₑ": 0.45, "electron_masses_by_direction_mₑ": {"along b": 0.42, "along a": 0.42, "normal to the ab plane": 0.55}, "electron_density_of_states_mass_mₑ": 1.1, "effective_density_of_conduction_states_at_300_K_per_cm3": 3e+19, "conduction_bottom_at": "zone-boundary point k = (0, 1, 0)", "distance_to_the_next_conduction_band_eV": 0.51, "hole_mass_mₑ": 0.76, "hole_masses_by_direction_mₑ": {"along a": 0.54, "along b": 0.54, "normal to the ab plane": 4.0}, "hole_density_of_states_mass_mₑ": 1.5, "effective_density_of_valence_states_at_300_K_per_cm3": 4.5e+19, "valence_top_at": "Γ", "distance_to_the_next_valence_band_eV": 0.0}, "ground_state": {"method": "r²SCAN+rVV10", "program": "our DFT code", "energy_above_hull_meV_per_atom": 2, "magnetic_order_without_4f_moments": "none"}, "notes_on_the_results": {"notes": ["Two bands meet at the valence top, to within 5 meV.", "A check of the slopes at some points suggests that the interpolation makes the holes about 9% too heavy."]}, "run_times": {"this_property": ["Our DFT code, r²SCAN+rVV10 single point with band energies, 6 runs (12 atoms, 30 k-points): from 13 s (bands at 55 k-points) to 45 s (bands at 320 k-points) on 16 vCPUs (Intel Xeon), summing to 2.8 min.", "BoltzTraP2, band interpolation and Boltzmann transport (12 atoms, 6 bands, 612 irreducible k-points): 32 s on 4 vCPUs (AMD EPYC).", "Together these used 47 vCPU-minutes."]}}